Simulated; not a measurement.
{"formula": "Ag2Ga2SeS3", "space_group": "C2", "property": "quasiparticle band gap", "method": {"name": "G₀W₀ from r²SCAN with the DFT code's correction for the incomplete basis, without phonons or spin–orbit coupling, but for the values that name the coupling", "program": "The DFT code, with the basis correction from", "known_error": "In our tests on 29 compounds of Ag, G₀W₀ from r²SCAN with the basis correction and the self-energy's diagonal alone missed 16 measured band gaps by 0.2 eV on average (by 7% in the median) and by 0.4 at worst, and was too wide in 4 and too narrow in 12. It lay from 0.27 eV below to 0.70 eV above the 13 measured optical gaps, which excitons can lower, and differed from them by 9% in the median. Spin–orbit coupling was included in those tests."}, "notes": ["For the gap with spin–orbit coupling, each band edge is moved as the coupling moves it in r²SCAN.", "Excitons absorb light below this gap: by some tens of meV in a covalent semiconductor, by up to several tenths of an eV in an oxide, and by 1 to 4 eV where molecular ions or separate groups, such as NO₂⁻ or VO₄³⁻, hold them."], "values": {"band_gap_eV": 2.32, "gap_type": "direct", "valence_top_at": "Γ", "conduction_bottom_at": "Γ", "least_direct_gap_eV": 2.32, "numerical_error_eV": 0.25, "quasiparticle_weight_at_valence_top": 0.77, "quasiparticle_weight_at_conduction_bottom": 0.8, "gap_between_the_same_states_in_r²SCAN_eV": 1.39, "gap_between_the_same_states_with_bare_exchange_eV": 8.3, "band_gap_with_spin_orbit_eV": 2.31, "least_direct_gap_with_spin_orbit_eV": 2.31}, "structure": {"cell": {"a": 11.988, "b": 5.763, "c": 5.877, "beta": 118.54}, "sites": [["Ag", "4c", 0.135, 0, 0.871], ["Ga", "4c", 0.126, 0.4825, 0.3803], ["Se", "2a", 0, 0.7101, 0], ["S", "2b", 0, 0.2732, 0.5], ["S", "4c", 0.249, 0.2322, 0.2919]], "relaxed_in": "r²SCAN", "starting_structure": "a calculated one from the Materials Project"}, "ground_state": {"method": "r²SCAN", "program": "dft", "energy_above_hull_meV_per_atom": 3, "band_gap_eV": 1.39, "magnetic_order": "none"}, "notes_on_the_results": {"notes": ["On 64 k-points, with the screening and the empty bands cut off at 100 eV, G₀W₀'s gap is an unconverged 2.01 eV between the final edge states. Extrapolating the mesh, from 30 and 64 points, changes that by +0.02 eV. The DFT code's own correction for the incomplete basis, taken from two further runs on that finer mesh, one without it and one with it and with the program's own choice of bands and screening cutoff, changes it by +0.29 eV. The numerical error is about ±0.25 eV, mostly from the basis. The basis's share of that error isn't measured for this crystal, but is taken as 40% of the correction, and at least 0.25 eV.", "The compact d levels of Ag converge very slowly with the basis in GW, so where they form a band edge, the gap rests on the DFT code's correction for that basis, and may be off by a few tenths of an eV.", "Spin–orbit coupling changes r²SCAN's gap by under 0.02 eV.", "As is usual, this G₀W₀ takes only the self-energy's diagonal, and linearises the quasiparticle equation. The weights Z are from the runs without the basis correction.", "The DFT code gives the quasiparticle levels and their correction for the basis, and our own scripts extrapolate them in k-points and interpolate them onto a denser mesh of k-points."]}, "run_times": {"this_property": ["G₀W₀@r²SCAN quasiparticle energies with their ground state (8 atoms, 30 k-points, 454 bands, 100 eV screening cutoff): 50 s on 4 vCPUs (AMD EPYC).", "G₀W₀@r²SCAN quasiparticle energies with their ground state (8 atoms, 4×4×4 k-mesh, 454 bands, 100 eV screening cutoff): 38 s on 16 vCPUs (AMD EPYC).", "r²SCAN single point with band energies, 2 runs (8 atoms, 60 k-points): 12 s (bands at 1 k-point) and 15 s (bands at 26 k-points) on 4 vCPUs (AMD EPYC).", "G₀W₀@r²SCAN quasiparticle energies without the basis correction, with their ground state (8 atoms, 4×4×4 k-mesh, 454 bands, 100 eV screening cutoff): 5.1 min on 4 vCPUs (Intel Xeon).", "G₀W₀@r²SCAN quasiparticle energies with the basis correction, with their ground state (8 atoms, 4×4×4 k-mesh, 284 bands, 100 eV screening cutoff): 4.7 min on 4 vCPUs (Intel Xeon).", "r²SCAN+SOC single point with band energies (8 atoms, 60 k-points, with a search for the band edges over many further k-points): 17 s on 16 vCPUs (AMD EPYC).", "Together these used 59 vCPU-minutes."]}}